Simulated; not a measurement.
{"subject": "Segregation of Cl in place of Si to the (103)[010] symmetric tilt boundary of WSi2 (C11b)", "series": ["Guests in place of Si at the (103)[010] symmetric tilt boundary of WSi2 (C11b), in which the guest changes", "Cl in place of Si at the grain boundaries of WSi2 (C11b), in which the boundary changes"], "method": "Plane-wave PAW r²SCAN, at a cutoff of 360 eV, with no spin–orbit coupling, zero-point energy or entropy. The periodic cell has 210 sites and one guest for every 1.00 nm² of the boundary, 10.1 Å from its images. Its size is fixed, and its second boundary, whose atoms are held, is 14.2 Å away. The learned potential PET-MAD proposed forms at the boundary from 36 starts. r²SCAN relaxed 4 of those forms, mostly the likeliest to be lowest. The perfect crystal, in a cell of 81 sites, was searched likewise. Throughout, the perfect crystal included, the guest replaces one Si atom. It may prefer another sort of site, which isn't compared here. A guest beside a vacancy wasn't tried, and a large one may lie lower there. Relaxations ran to 0.015 eV/Å, looser than the program's default, on 4 k-points with a Gaussian smearing of 0.25 eV. Each energy is a single point on 19 k-points, at a smearing of 0.15 eV, with a search for lower electronic states, extrapolated to no smearing. In those the program solves a few k-points and interpolates to the rest, which isn't its default, and the search's trials take a coarser mesh. The other cells' meshes are about as dense. The other methods are such single points on r²SCAN's lowest structures, scaled to their own volume of WSi2: PBEsol (390 eV, lengths × 0.9988) and RPBE (390 eV, lengths × 1.011). Neighbours are an element's atoms up to 1.25 times as far as its nearest. A segregation energy is a form's energy less that of the guest's lowest form in the perfect crystal, so a negative one means that the boundary binds it. The perfect crystal's lowest form was also relaxed in r²SCAN in a cell of 432 sites. That changes its lowest energy by +0.04 eV in r²SCAN, +0.04 eV in PBEsol and +0.04 eV in RPBE, and the segregation energies count from there. Whether the guest would dissolve or precipitate isn't tested.", "known_errors": "In our tests on 6 cases in conducting compounds, twice the area moved the lowest segregation energy by 0.03 eV on average (3% of the mean size, and at most 0.05 eV), and the change in the work of separation by 0.02 eV on average (2% of the mean size, and at most 0.03 eV). Harder searches on other potentials found a form over 0.05 eV lower, in the bulk or at the boundary, in 1 of 20 random cases, and on the faces in 1 of 20. The wider cells were of NiAl, RuAl and TiN, the searches were in those, ZrN and TaN, and neither had a silicide or an antisite. In MoSi2 and WSi2 a defect's energy can converge slowly with the cell's size. So a weak binding's sign may differ at a lower coverage. ", "lab_check": "Too few measurements could be compared to pass or fail our segregation energies in conducting compounds. Against the only one, a loosely measured free energy in NiAl, r²SCAN bound the guest too strongly, by 438% of the measured size.", "clean_boundary": {"method": "r²SCAN", "crystal": "C11b", "disorientation_deg": 78.16, "energy_J_m2": 0.89, "excess_volume_A": 0.03, "work_of_separation_J_m2": 4.23, "roomiest_hole_radius_A": 1.75, "roomiest_hole_radius_in_the_bulk_A": 1.74, "repeat_in_coincidence_cells": 1, "found_by": "A search of 1,704 trials on interatomic potentials, ranked by the learned PET-MAD, varied the grains' slide, the boundary's number of atoms and its repeat, at the crystal's composition. r²SCAN relaxed the lowest candidates, and this is the lowest of those that ended soundly, or the simplest that ties with it."}, "in_the_perfect_crystal": [{"form": "in place of Si", "r²SCAN": {"site_without_the_guest": {"neighbours": "9 Si at a mean 2.88 Å and 5 W at a mean 2.61 Å", "Voronoi_volume_A3": 13.4}, "guest_to_neighbours_A": {"W": [2.4, 2.79, 2.79, 2.79, 2.79], "Si": [2.63, 2.63, 2.63, 2.63, 2.82, 3.2, 3.2, 3.2, 3.2]}, "guest_Voronoi_volume_A3": 14.4, "largest_move_of_the_host_A": 0.11, "guest_Bader_charge_e": -0.72}}], "at_the_boundary": [{"form": "in place of Si, on the plane", "such_places_per_nm2": 5.02, "r²SCAN": {"site_without_the_guest": {"neighbours": "4 W at a mean 2.62 Å and 10 Si at a mean 2.86 Å", "Voronoi_volume_A3": 13.6}, "guest_off_that_site_A": 0.36, "guest_to_neighbours_A": {"W": [2.48, 2.48, 3.0, 3.0], "Si": [2.51, 2.51, 2.79, 2.79, 2.79, 2.79]}, "guest_Voronoi_volume_A3": 14.7, "largest_move_of_the_host_A": 0.12, "guest_Bader_charge_e": -0.77, "segregation_energy_eV": -1.68}}, {"form": "in place of Si, on the plane", "such_places_per_nm2": 5.02, "r²SCAN": {"site_without_the_guest": {"neighbours": "6 Si at a mean 2.82 Å and 6 W at a mean 2.62 Å", "Voronoi_volume_A3": 13.5}, "guest_off_that_site_A": 0.43, "guest_to_neighbours_A": {"Si": [2.44, 2.44, 2.76, 2.9, 2.91], "W": [2.52, 2.52, 2.84, 2.84, 2.94, 2.94]}, "guest_Voronoi_volume_A3": 14.3, "largest_move_of_the_host_A": 0.12, "guest_Bader_charge_e": -0.79, "segregation_energy_eV": -1.38}}, {"form": "in place of Si, 2.0 Å from the plane", "such_places_per_nm2": 10.05, "r²SCAN": {"site_without_the_guest": {"neighbours": "9 Si at a mean 2.89 Å and 5 W at a mean 2.62 Å", "Voronoi_volume_A3": 13.5}, "guest_to_neighbours_A": {"W": [2.52, 2.55, 2.55, 2.82, 2.82], "Si": [2.63, 2.63, 2.74, 2.75, 2.76, 3.09, 3.21, 3.21]}, "guest_Voronoi_volume_A3": 14.2, "largest_move_of_the_host_A": 0.15, "guest_Bader_charge_e": -0.72, "segregation_energy_eV": -0.51}}, {"form": "in place of Si, 2.0 Å from the plane", "such_places_per_nm2": 10.05, "r²SCAN": {"site_without_the_guest": {"neighbours": "9 Si at a mean 2.88 Å and 5 W at a mean 2.61 Å", "Voronoi_volume_A3": 13.5}, "guest_to_neighbours_A": {"W": [2.41, 2.78, 2.78, 2.84, 2.84], "Si": [2.61, 2.61, 2.66, 2.66, 2.84, 3.17, 3.2, 3.2, 3.24]}, "guest_Voronoi_volume_A3": 14.5, "largest_move_of_the_host_A": 0.13, "guest_Bader_charge_e": -0.73, "segregation_energy_eV": -0.38}}], "lowest_form": {"segregation_energy_eV": {"r²SCAN": -1.68, "PBEsol": -1.44, "RPBE": -1.44}, "agreement": "The methods agree on the sign. In r²SCAN, PBEsol and RPBE the boundary binds the guest. They span 0.24 eV, or 14% of the largest."}, "cohesion": {"method": "The cell is parted at the weakest cut that was found for the clean boundary (others may be as weak) by 13 Å of vacuum, with a dipole correction, and relaxed. The change in the work of separation is the guest's energy on the faces less that in its lowest form at the boundary (Rice and Wang's measure), so a positive one strengthens it and a negative one embrittles it. This is ideal brittle parting, with no plasticity, and it matters only as far as the guest gathers there. r²SCAN relaxed 2 of the potential's forms on the faces.", "lab_check": "Too few measurements could be compared to pass or fail our changes to cohesion in conducting compounds. r²SCAN had the right sign for 0 of 2 guests that mechanical tests find to strengthen NiAl's boundaries, or for 2 of 2 with the guest left where the cut finds it. No other compound was checked.", "with_the_guest_in_its_lowest_form_on_or_just_under_either_face": {"form": "1.5 Å beyond the outermost plane of a face that ends in Si and W, with one Si site left empty 1.8 Å away", "r²SCAN": {"site_without_the_guest": {"neighbours": "4 W at a mean 2.62 Å and 5 Si at a mean 2.90 Å"}, "guest_off_that_site_A": 1.8, "guest_to_neighbours_A": {"W": [2.49, 2.49]}, "largest_move_of_the_host_A": 0.17, "guest_Bader_charge_e": -0.63, "change_in_work_function_eV": 0.06, "segregation_energy_eV": -6.3}, "change_in_work_of_separation_eV_per_guest": {"r²SCAN": -4.62, "PBEsol": -3.97, "RPBE": -4.3}, "at_this_coverage": {"r²SCAN": {"J_m2": -0.74, "percent_of_the_clean_work": -17.6}}, "agreement": "The methods agree on the sign. In r²SCAN, PBEsol and RPBE it lowers the work of separation of the boundary. They span 0.65 eV, or 14% of the largest."}, "with_the_guest_left_where_that_cut_finds_it": {"form": "1.5 Å beyond the outermost plane of a face that ends in Si and W, with one Si site left empty 1.9 Å away", "r²SCAN": {"site_without_the_guest": {"neighbours": "3 W at a mean 2.55 Å and 5 Si at a mean 2.74 Å"}, "guest_off_that_site_A": 1.85, "guest_to_neighbours_A": {"W": [2.47, 2.47]}, "largest_move_of_the_host_A": 0.23, "guest_Bader_charge_e": -0.62, "change_in_work_function_eV": 0.07, "segregation_energy_eV": -5.7}, "change_in_work_of_separation_eV_per_guest": {"r²SCAN": -4.02, "PBEsol": -3.41, "RPBE": -3.77}, "at_this_coverage": {"r²SCAN": {"J_m2": -0.65, "percent_of_the_clean_work": -15.3}}, "agreement": "The methods agree on the sign. In r²SCAN, PBEsol and RPBE it lowers the work of this parting, which isn't the easiest. They span 0.61 eV, or 15% of the largest."}}, "structure": {"about": "The lowest form at the boundary, relaxed in r²SCAN, in Å, from the guest outwards. The boundary is normal to z.", "cell": [[8.029, -6.199, 0.0], [8.029, 6.199, 0.0], [0.0, 0.0, 28.349]], "atoms": "Cl 0.00 0.00 0.00; W 0.00 -1.32 2.10; W 0.00 -1.32 -2.10; Si 1.71 -1.83 0.00; Si -1.71 -1.83 0.00; Si -1.66 0.81 2.10; Si 1.66 0.81 -2.10; Si 1.66 0.81 2.10; Si -1.66 0.81 -2.10; W -1.67 2.50 0.00; W 1.67 2.50 0.00; Si -3.16 0.37 0.00; Si 3.16 0.37 0.00; Si 0.00 2.81 -1.99; Si 0.00 2.81 1.99; W 0.00 -3.76 0.00; W -3.20 -1.30 2.04; W -3.20 -1.30 -2.04; W 3.20 -1.30 -2.04; W 3.20 -1.30 2.04; W 0.00 1.20 4.07; W 0.00 1.20 -4.07; Si -1.61 -3.37 -2.04; Si 1.61 -3.37 -2.04; Si -1.61 -3.37 2.04; Si 1.61 -3.37 2.04; Si -1.60 -0.88 4.06; Si -1.60 -0.88 -4.06; Si 1.60 -0.88 -4.06; Si 1.60 -0.88 4.06; Si 0.00 4.46 0.00; Si -3.23 2.86 2.04; Si -3.23 2.86 -2.04; Si 3.23 2.86 -2.04; Si 3.23 2.86 2.04; Si 0.00 -2.95 -4.08; Si 0.00 -2.95 4.08; Si -4.85 -1.76 0.00; Si 4.85 -1.76 0.00; Si 4.82 0.75 -2.03; Si -4.82 0.75 2.03; Si 4.82 0.75 2.03; Si -4.82 0.75 -2.03; W -3.22 1.19 4.07; W -3.22 1.19 -4.07; W 3.22 1.19 -4.07; W 3.22 1.19 4.07; W -4.81 2.39 0.00; W 4.81 2.39 0.00; Si 1.60 3.25 -4.07; Si 1.60 3.25 4.07; Si -1.60 3.25 4.07; Si -1.60 3.26 -4.07; W -1.61 4.92 2.07; W 1.61 4.92 -2.07; W -1.61 4.92 -2.07; W 1.61 4.92 2.07; Si 0.00 -5.45 -2.03; Si 0.00 -5.45 2.03; Si 3.21 -2.95 -4.08; Si -3.21 -2.95 -4.08; Si -3.21 -2.95 4.08; Si 3.21 -2.95 4.08; Si 0.00 -0.46 -6.09; Si 0.00 -0.46 6.10; Si -4.82 -0.86 4.06; Si -4.82 -0.87 -4.06; Si 4.82 -0.86 -4.06; Si 4.82 -0.87 4.06; Si -6.42 0.35 0.00; Si 6.42 0.36 0.00; Si -1.61 1.62 6.08; Si -1.61 1.62 -6.08; Si 1.61 1.62 6.08; Si 1.61 1.62 -6.08; Si 0.00 5.34 4.06; Si 0.00 5.34 -4.06; W -1.61 -2.52 -6.10; W -1.61 -2.52 6.10; W 1.61 -2.52 6.10; W 1.61 -2.52 -6.10; Si -3.21 -0.46 6.10; Si -3.21 -0.46 -6.10; Si 3.21 -0.46 -6.10; Si 3.21 -0.46 6.10; W 0.00 3.68 -6.09; W 0.00 3.68 6.09; Si 0.00 -4.58 6.08; Si 0.00 -4.58 -6.08; W -6.42 1.19 4.07; W -6.42 1.19 -4.07; W 6.43 1.19 -4.07; W 6.43 1.19 4.07; W -3.21 3.68 6.09; W -3.21 3.68 -6.09; W 3.21 3.68 -6.09; W 3.22 3.68 6.09; Si -4.83 1.62 6.08; Si -4.83 1.62 -6.08; Si 4.83 1.62 -6.08; Si 4.83 1.62 6.08; W 1.61 -0.02 8.11; W -1.61 -0.02 8.11; W 1.61 -0.02 -8.11; W -1.61 -0.02 -8.11; Si 0.00 -2.08 8.10; Si 0.00 -2.08 -8.10; Si 0.00 2.04 -8.12; Si 0.00 2.04 8.12; Si -6.42 -0.46 6.09; Si -6.42 -0.46 -6.09; Si 6.42 -0.46 -6.09; Si 6.42 -0.46 6.09; Si -3.21 -2.08 8.10; Si 3.21 -2.08 8.10; Si -3.21 -2.08 -8.10; Si 3.21 -2.08 -8.10; Si -3.21 2.04 8.12; Si -3.21 2.04 -8.12; Si 3.21 2.04 -8.12; Si 3.21 2.04 8.12; Si -1.61 4.12 8.10; Si -1.61 4.12 -8.10; Si 1.61 4.12 8.10; Si 1.61 4.12 -8.10; Si -1.60 -4.16 8.12; Si 1.61 -4.16 8.12; Si 1.60 -4.16 -8.12; Si -1.60 -4.16 -8.12; W -4.82 -0.03 8.11; W -4.82 -0.03 -8.11; W 4.82 -0.03 8.11; W 4.82 -0.03 -8.11; Si 0.00 0.41 10.12; Si 0.00 0.41 -10.12; W 0.00 6.17 -8.11; W 0.00 6.17 8.11; Si -1.61 -1.67 10.13; Si 1.61 -1.67 10.13; Si -1.61 -1.68 -10.13; Si 1.61 -1.68 -10.13; W 1.61 2.47 10.13; W 1.61 2.47 -10.13; W -1.61 2.47 10.13; W -1.61 2.47 -10.13; Si -3.21 0.41 10.12; Si -3.21 0.41 -10.12; Si 3.21 0.41 10.12; Si 3.21 0.41 -10.12; W 0.00 -3.73 10.13; W 0.00 -3.73 -10.13; Si 0.00 4.52 10.13; Si 0.00 4.52 -10.13; Si -4.82 -1.68 10.13; Si -4.82 -1.68 -10.13; Si 4.82 -1.68 10.13; Si 4.82 -1.68 -10.13; W -4.82 2.47 10.13; W -4.82 2.47 -10.13; W 4.82 2.47 10.13; W 4.82 2.47 -10.13; Si -6.42 0.41 10.12; Si -6.42 0.41 -10.12; Si 6.42 0.41 10.12; Si 6.42 0.41 -10.12; W 0.00 -1.25 12.14; W 0.00 -1.25 -12.14; Si 1.61 0.81 12.15; Si -1.61 0.81 12.15; Si 1.61 0.81 -12.15; Si -1.61 0.81 -12.15; Si 0.00 2.90 12.15; Si 0.00 2.90 -12.15; W -3.21 -1.25 12.14; W 3.21 -1.25 12.14; W 3.21 -1.25 -12.14; W -3.21 -1.25 -12.14; Si 1.61 -3.30 12.15; Si -1.61 -3.30 12.15; Si -1.61 -3.30 -12.15; Si 1.61 -3.30 -12.15; Si -3.21 2.90 12.15; Si 3.21 2.90 12.15; Si -3.21 2.90 -12.15; Si 3.21 2.90 -12.15; Si -4.82 0.81 12.15; Si 4.82 0.81 12.15; Si -4.82 0.81 -12.15; Si 4.82 0.81 -12.15; W -1.61 4.95 12.14; W 1.61 4.95 -12.14; W -1.61 4.95 -12.14; W 1.61 4.95 12.14; Si 0.00 -5.39 12.15; Si 0.00 -5.39 -12.15; W 0.00 1.24 14.17; Si -1.61 -0.78 14.17; Si 1.61 -0.78 14.17; Si 0.00 -2.91 14.17; W -3.21 1.24 14.17; W 3.21 1.24 14.17; Si -1.61 3.29 14.17; Si 1.61 3.29 14.17; Si -3.21 -2.91 14.17; Si 3.21 -2.91 14.17; Si -4.82 -0.78 14.17; Si 4.82 -0.78 14.17; Si 0.00 5.42 14.17; W -6.42 1.24 14.17; W 6.42 1.24 14.17"}, "run_times": ["relaxations with the learned potential PET-MAD, which propose the guest's sites, 3 runs (81 to 210 atoms): 63 to 241 s each on 16 vCPUs (AMD EPYC, Intel Xeon).", "r²SCAN relaxation, 13 runs (81 to 210 atoms): 36 to 627 s each on 8 vCPUs (AMD EPYC).", "r²SCAN single point, with a search for lower electronic states, in the DFT code, 4 runs (81 atoms): 214 to 284 s each on 8 vCPUs (AMD EPYC).", "PBEsol stresses of the perfect crystal, for its lattice, in the DFT code (3 atoms): 22 s on 16 vCPUs (AMD EPYC).", "PBEsol single point, with a search for lower electronic states, in the DFT code, 4 runs (81 atoms): 112 to 175 s each on 8 vCPUs (AMD EPYC).", "RPBE stresses of the perfect crystal, for its lattice, in the DFT code (3 atoms): 25 s on 16 vCPUs (AMD EPYC).", "RPBE single point, with a search for lower electronic states, in the DFT code, 4 runs (81 atoms): 104 to 195 s each on 8 vCPUs (AMD EPYC).", "r²SCAN single point, with a search for lower electronic states, in the DFT code, 5 runs (210 atoms): 511 to 1,159 s each on 16 vCPUs (AMD EPYC).", "PBEsol single point, with a search for lower electronic states, in the DFT code (210 atoms): 297 s on 16 vCPUs (AMD EPYC).", "PBEsol single point, with a search for lower electronic states, in the DFT code, 4 runs (210 atoms): 20 to 34 s each on one H200.", "RPBE single point, with a search for lower electronic states, in the DFT code (210 atoms): 314 s on 16 vCPUs (AMD EPYC).", "RPBE single point, with a search for lower electronic states, in the DFT code, 4 runs (210 atoms): 29 to 31 s each on one H200.", "r²SCAN single point, with a search for lower electronic states, in the DFT code, 3 runs (210 atoms): 44 to 51 s each on one H200.", "r²SCAN relaxation (432 atoms): 26 s on one H100.", "r²SCAN single point, with a search for lower electronic states, in the DFT code, 2 runs (432 atoms): 44 to 55 s each on one H100.", "PBEsol single point, with a search for lower electronic states, in the DFT code, 2 runs (432 atoms): 23 to 32 s each on one H100.", "RPBE single point, with a search for lower electronic states, in the DFT code, 2 runs (432 atoms): 29 to 35 s each on one H100."]}